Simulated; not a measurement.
{"material": "amorphous Sb₄₆Se₅₄", "family": "selector and phase-change alloys", "design": {"base": "Se", "second": "Sb", "second_percent": 46, "third": null, "third_percent": 0, "fourth": null, "fourth_percent": 0}, "nominal_atomic_percent": {"Sb": 46.0, "Se": 54.0}, "method": "One cell of this glass, which learned potentials quenched from the melt and DFT then relaxed. One cell's values scatter about the glass's. The melts were cooled under a load, which was chosen to bring six trial glasses near their measured densities. So fast a quench leaves more disorder than a real glass has, and the composition may really crystallise or unmix. The cells were relaxed in r²SCAN+rVV10 at one k-point, without spin, first by VASP and then more tightly by our DFT code, which moved this cell's atoms by up to 1.10 Å. The density, the neighbours, the spectrum and HSE06's levels are our DFT code's, of the cells as it left them. The moduli, the formation energy and any dielectric constant are VASP's, of the cells as VASP had left them. A cell counts as relaxed if no force is over 0.15 eV/Å. A learned potential proposes how the ions follow a strain or a field, and directions in which it slides are pinned. That can leave one cell's modulus a fifth too high. The moduli are Voigt's averages, an upper bound. Neighbours are counted within 0.4 Å of the sum of their covalent radii but not across four-membered rings, and their means are over the atoms. The mean bond length averages each kind of bond's median. The formation energy is from the elements' crystals and molecules, whose runs had their own cutoff and k-meshes, with no correction. The electrons' responses are plain r²SCAN's. The spectrum is our DFT code's, of independent electrons on a 2×2×2 mesh, with the empty bands raised by HSE06's shift. Tauc's line is fitted where α is 100,000 to 400,000 per cm. The index is at 1550 nm, from that spectrum alone. The index leaves out the defects' absorption, below the Tauc gap or under 0.25 eV in r²SCAN. From that cut up to the foot of the range of Tauc's fit, or to 0.2 eV above the cut if that is higher, ε₂ is capped by a curve of Tauc's form, (1 − cut/E)², which is scaled to meet the spectrum there, so that ε₂ falls to zero with no step. That shape is a choice. The cut, and the share of ε₂ that the cap keeps, are the whole glass's. A nearly gapless cell's index can be a fifth from the others'. In plain r²SCAN this cell's gap is 0.97 eV at Γ, but 0.82 eV on the spectrum's mesh, so a gap at Γ overstates its band gap.", "check_against_measurements": {"summary": "Against measurements on chalcogenide films and glasses, this method's mean error, and its root-mean-square error in a change, were: density 3% low and 4% (32 cases, and 1 with no value); Young's modulus 14% low and 20% (32 cases); index 7% high and 11% (18 cases); dielectric constant κ 4% high and 24% (8 cases, and 2 with no value); Tauc gap 22% low and 29% (27 cases). Over amorphous materials of all sorts, they were 1% high and 2% for 50 bond lengths, and 1% high and 13% for 53 coordination numbers. Between like materials the Tauc gap did no better than predicting no change. There were too few cases to judge dielectric constant κ. No formation energy or thermal conductivity was compared. The check didn't have the cap on the spectrum, or our DFT code's relaxation, spectra and levels, so the errors with those are untested.", "properties": {"density": {"bar": "met", "least_change_taken_as_resolved": "10%"}, "Young's modulus": {"bar": "missed, with an error in a change of 20%, against a bar of 13% and 44% for predicting no change", "least_change_taken_as_resolved": "22%"}, "refractive index": {"bar": "missed, with an error in a change of 11%, against a bar of 3.5% and 22% for predicting no change", "least_change_taken_as_resolved": "13%"}, "mean bond length": {"bar": "missed, with an error in a change of 2.7% among films, against a bar of 2% and 22% for predicting no change", "least_change_taken_as_resolved": "4%"}, "mean coordination number": {"bar": "missed, with an error in a change of 13% (15% among films), against a bar of 10% and 69% for predicting no change", "least_change_taken_as_resolved": "17%"}}, "failed": {"Tauc gap, between like materials": "an error in a change of 29%, against a bar of 9% and 24% for predicting no change"}}, "atoms_in_the_cell": {"Sb": 46, "Se": 54}, "density_g_per_cm3": 5.217, "youngs_modulus_gpa": null, "mean_coordination": 2.56, "mean_bond_length_angstrom": 2.663, "formation_energy_ev_per_atom": -0.142, "static_dielectric_constant": 31.74, "refractive_index": 3.452, "tauc_gap_ev": 1.178, "bulk_modulus_gpa": null, "shear_modulus_gpa": null, "electronic_dielectric_constant": 12.683, "hse06_gap_between_levels_at_gamma_ev": 1.282, "failures": [], "structure_from_the_learned_potential": {"cubic_cell_side_angstrom": 14.307, "positions_angstrom": {"Sb": [[4.031, 7.619, 11.655], [5.087, 12.696, 13.266], [6.08, 10.992, 7.254], [0.868, 2.948, 10.324], [13.009, 13.951, 2.366], [6.466, 2.957, 12.521], [7.123, 9.821, 3.763], [9.551, 11.898, 4.985], [4.275, 6.488, 4.949], [9.346, 6.611, 3.648], [13.452, 7.85, 2.796], [7.63, 3.105, 4.958], [0.17, 12.753, 10.143], [14.139, 11.235, 4.689], [14.103, 0.536, 6.946], [3.749, 14.109, 1.992], [1.474, 9.479, 3.126], [13.445, 10.151, 10.75], [6.917, 9.113, 13.812], [12.624, 1.064, 9.379], [9.511, 5.962, 13.723], [10.183, 13.74, 12.406], [12.392, 6.725, 6.369], [6.993, 6.214, 9.133], [9.616, 9.697, 6.883], [3.36, 10.616, 9.467], [12.847, 3.083, 3.91], [11.805, 9.563, 0.807], [11.314, 3.226, 7.996], [12.97, 6.859, 10.02], [1.372, 3.801, 13.963], [7.378, 0.333, 9.872], [10.018, 2.503, 1.514], [6.101, 13.587, 4.044], [9.629, 9.76, 11.91], [4.475, 2.64, 8.19], [10.292, 13.82, 8.578], [9.67, 4.594, 9.986], [10.775, 4.492, 5.372], [3.043, 13.322, 6.559], [5.113, 7.24, 0.994], [0.507, 7.797, 13.411], [0.455, 0.439, 14.014], [4.592, 3.457, 1.974], [2.474, 6.049, 8.243], [1.808, 7.932, 5.633]], "Se": [[1.86, 1.083, 8.538], [1.018, 5.337, 11.905], [2.489, 12.274, 11.232], [2.73, 12.498, 0.306], [0.12, 6.084, 4.704], [4.92, 13.061, 8.407], [5.683, 0.565, 0.314], [14.261, 10.186, 0.328], [1.937, 8.557, 10.406], [4.762, 7.406, 8.463], [11.122, 4.561, 12.172], [10.929, 5.793, 1.647], [2.342, 1.992, 2.034], [7.018, 5.208, 3.474], [4.801, 8.848, 3.069], [3.347, 4.169, 10.029], [2.191, 1.628, 12.396], [0.934, 13.432, 3.694], [11.691, 0.77, 4.282], [7.55, 13.029, 6.273], [8.608, 8.678, 2.002], [5.592, 9.677, 11.491], [8.102, 3.852, 0.35], [8.054, 10.656, 8.846], [9.92, 0.044, 0.641], [11.472, 12.343, 6.776], [7.617, 8.227, 5.776], [11.532, 8.627, 4.709], [3.197, 4.379, 6.346], [11.457, 8.097, 12.889], [10.529, 6.991, 9.13], [3.118, 8.529, 14.046], [10.087, 11.417, 13.881], [12.096, 11.576, 3.004], [9.487, 1.503, 7.1], [6.835, 3.884, 8.078], [6.773, 5.564, 11.668], [11.097, 11.114, 10.196], [0.248, 2.807, 5.821], [13.32, 13.179, 12.526], [4.374, 4.36, 13.847], [6.466, 11.361, 0.717], [0.094, 6.11, 0.962], [8.895, 1.958, 11.248], [13.282, 2.576, 13.978], [5.246, 1.528, 5.06], [4.224, 11.832, 4.733], [8.19, 1.464, 3.044], [1.617, 11.326, 7.508], [7.721, 12.846, 11.762], [3.107, 5.458, 2.84], [13.568, 8.891, 8.426], [5.082, 1.321, 10.703], [13.798, 4.929, 8.427]]}}, "structure_relaxed_by_dft": {"cubic_cell_side_angstrom": 14.643, "positions_angstrom": {"Sb": [[4.334, 7.771, 11.482], [5.24, 13.223, 13.687], [6.313, 11.601, 7.119], [1.313, 2.987, 10.464], [14.102, 14.351, 2.449], [6.144, 2.568, 12.977], [7.121, 10.135, 3.734], [10.355, 11.418, 5.457], [4.403, 6.952, 4.874], [9.323, 6.706, 3.888], [13.203, 7.436, 2.632], [7.933, 3.249, 5.257], [0.224, 12.788, 9.7], [14.112, 10.986, 4.539], [14.593, 0.734, 7.056], [3.457, 14.45, 2.282], [0.811, 9.24, 2.634], [13.666, 10.414, 10.815], [6.866, 9.44, 14.186], [12.755, 1.645, 9.107], [8.828, 5.943, 14.39], [10.219, 14.229, 12.97], [12.978, 6.57, 6.624], [7.761, 5.769, 9.868], [9.429, 9.566, 7.494], [3.562, 10.981, 9.697], [14.058, 3.281, 3.987], [11.917, 9.511, 1.042], [11.029, 3.434, 7.67], [13.394, 7.015, 10.29], [1.232, 3.783, 14.203], [7.531, 0.337, 10.358], [9.897, 2.526, 1.265], [6.806, 14.292, 4.048], [9.918, 10.28, 12.392], [4.652, 2.879, 8.384], [10.728, 14.212, 8.621], [10.303, 4.559, 10.657], [11.673, 4.483, 5.11], [3.285, 13.683, 6.666], [4.885, 7.624, 0.923], [0.583, 7.855, 13.545], [0.122, 0.23, 13.553], [4.264, 3.664, 2.096], [2.771, 6.573, 8.399], [2.034, 8.196, 6.067]], "Se": [[1.914, 0.928, 8.854], [1.083, 5.432, 12.168], [2.275, 12.607, 11.268], [2.849, 13.055, 0.231], [0.454, 6.33, 5.152], [5.171, 13.536, 8.449], [5.93, 0.743, 0.317], [14.417, 10.202, 0.402], [2.102, 8.925, 10.471], [5.091, 7.681, 8.898], [10.75, 4.675, 13.231], [10.551, 5.724, 1.818], [2.102, 2.079, 2.026], [7.146, 5.259, 3.754], [4.701, 9.207, 3.11], [3.673, 4.113, 10.432], [2.193, 1.705, 12.646], [1.49, 13.435, 3.779], [12.79, 1.037, 4.233], [8.071, 13.31, 6.146], [8.562, 8.622, 2.218], [5.739, 9.952, 11.863], [7.615, 3.675, 0.602], [8.018, 11.117, 9.009], [9.625, 14.64, 0.798], [12.073, 12.761, 6.912], [7.482, 8.629, 5.89], [12.091, 9.361, 4.993], [3.777, 4.749, 6.703], [11.309, 8.276, 13.475], [10.833, 7.037, 9.948], [3.034, 8.793, 14.209], [10.976, 11.919, 14.047], [12.587, 12.294, 2.874], [9.544, 1.366, 7.141], [7.127, 3.439, 8.811], [6.766, 5.774, 12.188], [11.227, 11.03, 10.22], [0.808, 2.982, 6.136], [13.429, 14.121, 11.44], [3.978, 4.546, 14.365], [6.593, 11.702, 0.803], [14.24, 6.162, 0.585], [8.609, 2.03, 12.033], [13.41, 2.326, 13.965], [5.728, 1.774, 5.135], [4.715, 12.649, 4.65], [9.239, 1.619, 3.671], [2.185, 11.408, 7.423], [8.068, 13.033, 12.091], [2.976, 5.8, 3.02], [13.782, 8.974, 8.619], [5.127, 0.71, 11.178], [13.895, 5.071, 8.608]]}}, "structure_as_vasp_had_left_it": {"cubic_cell_side_angstrom": 14.558, "positions_angstrom": {"Sb": [[4.234, 7.863, 11.724], [5.183, 13.161, 13.652], [6.384, 11.48, 6.896], [1.39, 2.874, 10.374], [13.761, 14.551, 2.624], [6.122, 2.524, 12.734], [7.244, 9.855, 3.79], [10.182, 11.56, 5.271], [4.422, 6.592, 5.107], [9.709, 6.482, 3.702], [13.214, 7.505, 2.659], [7.998, 3.168, 5.226], [0.326, 12.74, 9.757], [13.938, 11.106, 4.494], [14.419, 0.72, 6.986], [3.339, 14.467, 2.315], [0.876, 9.377, 2.669], [13.695, 10.377, 10.884], [6.951, 9.545, 14.339], [12.959, 1.11, 9.516], [9.203, 5.945, 14.075], [10.144, 13.974, 12.739], [12.785, 6.689, 6.613], [7.171, 6.603, 9.426], [9.581, 9.582, 7.299], [3.597, 10.786, 9.68], [13.33, 3.295, 4.063], [11.997, 9.516, 0.933], [11.412, 3.237, 8.391], [13.077, 6.922, 10.293], [1.279, 3.757, 14.037], [7.409, 0.087, 10.136], [9.897, 2.451, 1.208], [6.632, 14.231, 3.937], [9.809, 10.074, 12.215], [4.751, 2.915, 8.276], [10.635, 14.003, 8.788], [9.719, 4.545, 10.418], [11.131, 4.558, 5.494], [3.124, 13.473, 6.581], [5.099, 7.544, 1.046], [0.655, 7.662, 13.546], [0.192, 0.28, 13.811], [4.302, 3.631, 1.994], [2.531, 6.433, 8.532], [2.049, 8.025, 6.101]], "Se": [[2.08, 1.112, 8.561], [1.15, 5.484, 12.016], [2.42, 12.468, 11.253], [2.799, 12.965, 0.314], [0.33, 6.329, 5.064], [5.078, 13.196, 8.354], [5.853, 0.86, 0.271], [14.484, 10.258, 0.38], [2.011, 8.783, 10.543], [4.887, 7.735, 8.678], [10.976, 4.574, 12.685], [10.879, 5.562, 1.537], [2.029, 2.203, 2.012], [7.44, 5.17, 3.639], [4.81, 8.98, 3.276], [3.759, 4.066, 10.396], [2.234, 1.58, 12.565], [1.309, 13.557, 3.808], [12.392, 0.926, 4.653], [8.018, 13.391, 6.077], [8.511, 8.677, 1.867], [5.477, 10.141, 11.728], [7.794, 3.733, 0.311], [7.966, 10.89, 8.865], [9.575, 14.503, 0.645], [11.913, 12.691, 6.905], [7.83, 8.248, 5.802], [11.953, 9.386, 4.795], [3.339, 4.56, 6.72], [11.395, 8.189, 13.308], [10.614, 6.898, 9.475], [3.153, 8.664, 14.197], [10.581, 11.703, 14.043], [12.469, 12.307, 2.687], [9.575, 1.516, 7.569], [7.024, 4.211, 8.316], [6.851, 6.14, 11.903], [11.26, 11.043, 10.24], [0.402, 3.08, 6.061], [13.5, 13.395, 12.077], [4.042, 4.562, 14.196], [6.478, 11.796, 0.975], [0.079, 6.074, 0.919], [8.548, 1.855, 11.712], [13.371, 2.432, 13.743], [5.625, 1.798, 5.042], [4.557, 12.476, 4.565], [9.052, 1.443, 3.529], [1.792, 11.395, 7.447], [7.918, 12.803, 11.973], [3.08, 5.748, 3.03], [13.709, 8.886, 8.698], [5.061, 0.68, 11.008], [13.9, 5.143, 8.532]]}}, "notes_on_the_results": {"why_null": "Values of youngs_modulus_gpa, bulk_modulus_gpa and shear_modulus_gpa that aren't known to be sound are left out."}, "run_times": ["melt and quench on a learned NEP in LAMMPS, and an anneal on PET-MAD-S 1.6, 6 runs (100 atoms): 689 to 873 s each on 4 vCPUs (Intel Xeon).", "r²SCAN+rVV10 relaxation in our DFT code, 6 runs (100 atoms): 82 to 533 s each on 8 vCPUs (AMD EPYC, Intel Xeon).", "r²SCAN optical spectrum and HSE06 levels in our DFT code, 6 runs (100 atoms): 172 to 287 s each on 16 vCPUs (Intel Xeon)."]}